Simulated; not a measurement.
{"formula": "Sc3HfCu2", "space_group": "P4mm", "property": "optical response and colour of a metal", "method": {"name": "r²SCAN", "program": "dft", "known_error": "In our tests on 21 metals, its reflectance near 633 nm missed the measured one by 4 percentage points in the median, but by 19 to 28 in copper, TiN and AuAl₂, and in an earlier test by 38 in VN."}, "notes": ["The spectrum is that of independent particles, without local fields or spin–orbit coupling. The free electrons' damping isn't calculated, but taken as 0.1 eV. The transitions between bands are smeared by 0.1 eV, and their lifetimes, which would smooth peaks and dips, are left out.", "A reflectance is a flat surface's at normal incidence, and the colour is that of its mirror reflection in daylight. They and ε are means over polarisations. The film is free-standing and has that mean ε, and the sunlight is AM1.5G. The sphere is far smaller than the wavelength, and a value for a range is a mean over photon energy.", "r²SCAN puts the filled d bands of Cu too high, so any transitions from them begin too low, in a true metal by some tenths of an eV. These are the figures of the magnetic order that is given, and can change much with that order. The plasma energy and colour can be far off if the moments are false.", "The lowest plasmon is taken as the first energy at which ε₁ rises through zero with an ε₂ under 2, or under 5 if that zero is sharp. The strongest peak of energy loss can lie far higher. Over 8 eV ε₁ often grazes zero, so the plasmon can be many eV wide, and another zero could have counted. Its energy hasn't been tested against measurement.", "The remaining notes are on the crystal's structure and ground state.", "r²SCAN can give a metal moments that are too large, or that the real one lacks, and can choose the wrong order."], "values": {"unscreened_plasma_energy_of_free_electrons_eV": 3.14, "least_unscreened_plasma_energy_over_polarisations_eV": 2.44, "polarisation_of_plasmon_and_onset": "across c", "lowest_plasmon_eV": 13.53, "interband_onset_eV": null, "reflectance_percent": {"450 nm": 48, "550 nm": 53, "633 nm": 55, "650 nm": 55}, "permittivity_at_633_nm": {"ε1": -2.9, "ε2": 16}, "interband_ε2": {"0.5 eV": 68, "0.75 eV": 46, "1 eV": 37, "1.25 eV": 23, "1.5 eV": 17, "2 eV": 16, "3 eV": 8.6, "5 eV": 6.9}, "plasmonic_quality_−ε1/ε2_at_633_nm": 0.18, "colour_CIELAB": {"L*": 78, "a*": -1, "b*": 5, "C*": 6}, "sunlight_absorbed_by_an_opaque_piece_percent": 42, "daylight_through_a_10_nm_film_percent": 30, "width_of_hyperbolic_range_eV": 0.0, "absorption_of_a_small_sphere_in_water_um2_per_um3": {"400 to 700 nm": 22, "700 to 1350 nm": 6.5}, "mean_interband_ε2_from_800_to_2500_nm": 36}, "structure": {"cell": {"a": 3.21, "c": 11.241}, "sites": [["Sc", "1a", 0, 0, 0], ["Sc", "1a", 0, 0, 0.2945], ["Sc", "1b", 0.5, 0.5, 0.5068], ["Hf", "1b", 0.5, 0.5, 0.8027], ["Cu", "1a", 0, 0, 0.6563], ["Cu", "1b", 0.5, 0.5, 0.1512]], "relaxed_in": "r²SCAN", "starting_structure": "a calculated one from the Open Quantum Materials Database"}, "ground_state": {"method": "r²SCAN", "program": "dft", "energy_above_hull_meV_per_atom": 87, "magnetic_order": "ferromagnetic"}, "notes_on_the_results": {"notes": ["The free electrons' plasma energy is 3.14 eV (3.4 across c and 2.4 along c). The plasmon is given for light polarised across c, where the crystal conducts best. That polarisation's ε₁ first rises through zero at 1.54 eV, but with an ε₂ of 18 that is too damped to count as a plasmon. The lowest zero that is sharp, or has little loss, is the plasmon at 13.53 eV.", "Up to 8 eV, the mean ε₂ of the transitions between bands has a local peak of 5.9 at 6.7 eV. For light polarised across c, the ε₂ of the transitions between bands is already over 1 at 0.3 eV, the lowest energy that is looked at, so no onset is given. A clear window, in which it stays under 1 just above the plasmon, is looked for only where the plasmon lies under 5 eV.", "At 633 nm, depending on the polarisation, it reflects 54% across c and 56% along c, a contrast of 3 points by the unrounded values.", "The absorption of a small sphere of it in water has no strong, clear peak between 0.5 and 5 eV, but rises to 67 μm² per μm³ by 5 eV. The sphere's plasmon needs ε₁ near −3.5 and a small ε₂.", "From 4.98 eV to 5.33 eV, ε₁ is negative for one polarisation and positive for another, and that is the widest of several such stretches. But to count as hyperbolic it has to be larger in size than ε₂ in both, and no such range is 0.05 eV wide. Within that stretch it comes nearest at 5.16 eV, where ε is −1.7 + 7.0i across c and 0.94 + 6.7i along c."]}, "run_times": {"this_property": ["r²SCAN single point with independent-particle optics (6 atoms, 1,024 k-points, 106 bands, k·p interpolation between the k-points, spin-polarised): 5.8 min on 4 vCPUs (Intel Xeon)."]}}